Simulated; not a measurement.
{"formula": "MnNiRh14", "space_group": "P4/mmm", "property": "orbital make-up of the electronic states", "method": {"name": "r²SCAN, with Löwdin's projections of the states", "program": "our DFT code", "known_error": "In our tests on 61 crystals, our DFT code and VASP agreed within 0.05 eV on a centre and 1 point on a share nine times in ten, but another choice of orbitals often changes a share by 10 to 60% of itself, and typically moves a centre by 0.1 eV, or by 0.3 for an early metal's d and 0.7 for a metal's p."}, "notes": ["Our DFT code projects the states on free atoms' orbitals, made orthogonal by Löwdin's method, and our own script averages over energy, so counts and shares are approximate.", "A shell's centre is the mean energy of the middle 80% of its filled states, over all its element's atoms, and its marks are the means around their 10% and 90% points. Its count includes its share of the bonds, so a formally empty shell has one too.", "Energies are from the Fermi level, and states are counted down to −12 eV. A shell may have gaps between its marks, so its centre is a mean and needn't be a level. Weight in a distant band can pull a mark far out, and the centre too.", "Densities of states are of both spins, and are converged to about 5%, except beside narrow peaks and in dips. Those at the Fermi level are averaged over about 0.1 eV, so beside a steep edge they take in its tail.", "The rest of the states lies in shells that aren't named, such as most elements' outer s, or in no orbital, as between the atoms. Most metals' empty p shells aren't projected on, so their neighbours' counts and shares take in part of that weight.", "The remaining notes are on the crystal's structure and ground state.", "r²SCAN can give a metal moments that are too large, or that the real one lacks, and can choose the wrong order."], "structure": {"cell": {"a": 5.354, "c": 7.579}, "sites": [["Mn", "1a", 0, 0, 0], ["Ni", "1c", 0.5, 0.5, 0], ["Rh", "1b", 0, 0, 0.5], ["Rh", "1d", 0.5, 0.5, 0.5], ["Rh", "2e", 0, 0.5, 0.5], ["Rh", "2f", 0, 0.5, 0], ["Rh", "8r", 0.2511, 0.2511, 0.2483]], "relaxed_in": "r²SCAN", "starting_structure": "a calculated one from the Alexandria database"}, "values": {"filled_shells": {"Mn 3d": {"electrons_per_atom": 5.5, "centre_eV": -2.98, "lower_mark_eV": -5.0, "upper_mark_eV": -0.9}, "Ni 3d": {"electrons_per_atom": 8.7, "centre_eV": -2.12, "lower_mark_eV": -4.2, "upper_mark_eV": -0.6}, "Rh 4d": {"electrons_per_atom": 8.2, "centre_eV": -3.04, "lower_mark_eV": -5.4, "upper_mark_eV": -0.7}}, "states_at_the_fermi_level_per_eV_per_atom": 1.21, "mean_states_per_eV_per_atom_in_ranges_from_the_fermi_level": {"−1.5 to 0 eV": 1.38, "−0.3 to 0 eV": 1.3, "0 to 0.3 eV": 1.16, "0 to 1.5 eV": 0.96}, "shares_at_the_fermi_level_percent": {"Rh 4d": 86, "Ni 3d": 6, "Mn 3d": 3, "the rest": 5}, "states_at_the_fermi_level_per_eV_per_atom_of_its_element": {"Mn 3d": 0.55, "Ni 3d": 1.16, "Rh 4d": 1.19}}, "ground_state": {"method": "r²SCAN", "program": "our DFT code", "energy_above_hull_meV_per_atom": 27, "magnetic_order": "ferrimagnetic"}, "notes_on_the_results": {"notes": ["Within 1.5 eV of the Fermi level the density of states, per eV and atom and averaged over about 0.1 eV, is highest (1.56) at −1.20 eV. Within 1.5 eV of the Fermi level it is lowest (0.34) at the upper end of that range."]}, "run_times": {"this_property": ["Our DFT code, r²SCAN single point with density of states (16 atoms, 245 k-points, 1,296-point k-mesh for the density of states, spin-polarised): 62 s on 16 vCPUs (Intel Xeon)."]}}